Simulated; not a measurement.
{"formula": "DyNi10Si2", "space_group": "P4/nmm", "property": "Bader charges", "method": {"name": "r²SCAN, with Bader's analysis of the density", "program": "our DFT code", "known_error": "In our tests on ten compounds of lanthanides with 4f in the core, our DFT code's charge on the lanthanide was 0.03 to 0.08 e higher than VASP's, and no other element's differed by more."}, "notes": ["Sites are numbered by element in the order of the structure's list, and are given only where an element's atoms differ by 0.05 e or more.", "A Bader charge is not an oxidation state: in a salt it's usually smaller, and in an alloy it also counts how the atoms share the space.", "Our own script averages the atoms' charges, and gives any maximum of the density on a bond between two like atoms of a non-metal or metalloid to those atoms.", "Electrons between the atoms, as in an electride, count as an atom's unless the density has a maximum there.", "The remaining notes are on the crystal's structure and ground state.", "Dy is calculated as trivalent, with its 4f electrons held in the core, so their moment and levels are left out. Its PAW file is pslibrary's, regenerated with an added f projector that was set by agreement with VASP."], "caution": "The crystal's structure or ground state is in some doubt; see the notes after the results.", "values": {"mean_charges_e": {"Dy": 1.64, "Ni": -0.24, "Si": 0.37}, "charges_of_unlike_sites_e": {"Ni1": -0.33, "Ni2": -0.35, "Ni3": -0.08}, "mean_basin_volumes_Å3": {"Dy": 14.2, "Ni": 11.6, "Si": 10.9}}, "structure": {"origin_choice": 2, "cell": {"a": 8.097, "c": 4.626}, "sites": [["Dy", "2c", 0.25, 0.25, 0.2188], ["Ni", "4d", 0, 0, 0], ["Ni", "8i", 0.25, 0.0249, 0.7279], ["Ni", "8i", 0.25, 0.6037, 0.2376], ["Si", "4e", 0, 0, 0.5]], "relaxed_in": "r²SCAN", "starting_structure": "a measured one from the Crystallography Open Database"}, "ground_state": {"method": "r²SCAN", "program": "our DFT code", "energy_above_hull_meV_per_atom": 13, "magnetic_order_without_4f_moments": "antiferromagnetic", "kind_of_order_is_decided_in_this_method": false}, "notes_on_the_results": {"notes": ["The remaining notes are on the crystal's structure and ground state.", "The magnetic order is undecided, since the lowest states are too close to rank with confidence. DFT often gives a metal weak moments, outside its 4f shells, that the real one lacks, so this one's may not be real. In the real crystal, ordered 4f spins can induce such weak moments, and set their order."]}, "run_times": {"this_property": ["Our DFT code, r²SCAN single point with Bader charges (26 atoms, 300 k-points, spin-polarised): 3.9 min on 16 vCPUs (AMD EPYC)."]}}